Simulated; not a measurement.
{"series": "On α-cristobalite SiO₂(101) with 4.9 F per nm², GaL₃ hands one L to one Si atom, and leaves with one of the surface's halogen atoms", "what_changes": "the ligand L", "about": "These values are gathered from the members' own records, and the series may have further members that aren't given here. A pair of members is compared in the methods that have both. The methods disagree on it if two put it in opposite orders, each by more than any stated margin, and it's otherwise too close to tell if one is within that margin. Signs are counted likewise. A percentage is null where the mean size is within the margin. Agreement between methods doesn't show that they're right.", "quantities": [{"quantity": "the barrier from the lowest earlier minimum on the surface to the saddle, in eV", "methods_and_checks": [{"for": ["CH₃", "Cl"], "about": "A model of a step in thermal atomic layer etching. Materials and reagents are varied systematically, so this pair needn't be a known or workable etch. A star marks what is bound to the surface. Each gas is the one written molecule, though some would condense or form dimers, as those of Al and Ga do strongly. Plane-wave PAW DFT on slabs in the DFT code, with no zero-point terms. A learned potential proposed the structures, r²SCAN+rVV10 converged them, and any other method is a single point on those. This sort missed our check against the temperatures at which chlorosilanes begin to exchange Cl for F on fluoride powders, which tests only an order. Over 14 cases, the path's highest point over the free reagent in r²SCAN+rVV10 put 16 of 22 like pairs (73%) in the measured order, where the mark was 75% and chance gives 50%. No other reagent or sort of surface was tested. Si(CH₃)₄, which doesn't react, lay above SiCl₄ on 5 of the 5 fluorides that have both values, where the mark was 5 of 6. No single step's measured barrier was found. RPBE has no dispersion term, so can put a state that dispersion binds, as it does a large adsorbed molecule, far too high. The methods' agreement is therefore also counted without it. A value “on a cluster” is a hybrid's on the slab, corrected to the named method on a cluster that is cut from it, and so isn't independent of that hybrid's. A search with twice the effort and another seed led DFT to a highest saddle or a product over 0.1 eV lower in 8 of 28 repeated cases (by up to 1.19 eV), and to another sort of outcome in 3. On bare oxides alone, it found a lower one in 4 of 7. "}, {"for": ["NMe₂"], "about": "A model of a step in thermal atomic layer etching. Materials and reagents are varied systematically, so this pair needn't be a known or workable etch. A star marks what is bound to the surface. Each gas is the one written molecule, though some would condense or form dimers, as those of Al and Ga do strongly. Plane-wave PAW DFT on slabs in the DFT code, with no zero-point terms. A learned potential proposed the structures, r²SCAN+rVV10 converged them, and any other method is a single point on those. This sort missed our check against the temperatures at which chlorosilanes begin to exchange Cl for F on fluoride powders, which tests only an order. Over 14 cases, the path's highest point over the free reagent in r²SCAN+rVV10 put 16 of 22 like pairs (73%) in the measured order, where the mark was 75% and chance gives 50%. No other reagent or sort of surface was tested. Si(CH₃)₄, which doesn't react, lay above SiCl₄ on 5 of the 5 fluorides that have both values, where the mark was 5 of 6. No single step's measured barrier was found. RPBE has no dispersion term, so can put a state that dispersion binds, as it does a large adsorbed molecule, far too high. The methods' agreement is therefore also counted without it. A search with twice the effort and another seed led DFT to a highest saddle or a product over 0.1 eV lower in 8 of 28 repeated cases (by up to 1.19 eV), and to another sort of outcome in 3. On bare oxides alone, it found a lower one in 4 of 7. "}], "members": [{"member": "CH₃", "note": "F* + Ga(CH₃)₃ → CH₃* + GaF(CH₃)₂. Ga goes to a terminal F of the same Si atom.", "r²SCAN+rVV10": 1.01, "CCSD(T) on a cluster": 1.19, "HSE06-D3(BJ)": 1.05, "rev-vdW-DF2": 0.98, "RPBE": 1.22, "ωB97M-V": 1.06}, {"member": "Cl", "note": "F* + GaCl₃ → Cl* + GaFCl₂. Ga goes to a terminal F of the same Si atom. The Ga–F bond is already made at the path's start, and its forming may have a barrier. In r²SCAN+rVV10 this path's own products lie 0.2 eV above the saddle.", "r²SCAN+rVV10": 1.23, "CCSD(T) on a cluster": 1.35, "HSE06-D3(BJ)": 1.26, "rev-vdW-DF2": 1.2, "RPBE": 1.32, "ωB97M-V": 1.27}, {"member": "NMe₂", "note": "F* + Ga(NMe₂)₃ → NMe₂* + GaF(NMe₂)₂. NMe₂ is dimethylamide. Ga goes to a terminal F of the same Si atom. In r²SCAN+rVV10 this path's own products lie 0.3 eV above the saddle. In r²SCAN+rVV10 another proposed path, which wasn't followed, has a saddle 0.2 eV lower. Its own record lists a doubt.", "r²SCAN+rVV10": 0.39, "HSE06-D3(BJ)": 0.34, "rev-vdW-DF2": 0.35, "RPBE": 0.57, "ωB97M-V": 0.36}], "agreement": {"margin": 0.03, "all methods but CCSD(T) on a cluster and RPBE": {"on_each_member's_sign": {"agree": 3, "disagree": 0}, "on_each_pair's_order": {"agree": 3, "disagree": 0}}, "all methods": {"on_each_member's_sign": {"agree": 3, "disagree": 0}, "on_each_pair's_order": {"agree": 3, "disagree": 0}}, "HSE06-D3(BJ) against r²SCAN+rVV10": {"on_each_member's_sign": {"agree": 3, "disagree": 0}, "on_each_pair's_order": {"agree": 3, "disagree": 0}, "mean_difference": 0.00667, "mean_absolute_difference_as_percent_of_the_mean_size": 4.6, "mean_absolute_difference_in_changes_between_members_as_percent_of_their_mean_size": 10.7}, "rev-vdW-DF2 against r²SCAN+rVV10": {"on_each_member's_sign": {"agree": 3, "disagree": 0}, "on_each_pair's_order": {"agree": 3, "disagree": 0}, "mean_difference": -0.0333, "mean_absolute_difference_as_percent_of_the_mean_size": 3.8, "mean_absolute_difference_in_changes_between_members_as_percent_of_their_mean_size": 1.2}, "ωB97M-V against r²SCAN+rVV10": {"on_each_member's_sign": {"agree": 3, "disagree": 0}, "on_each_pair's_order": {"agree": 3, "disagree": 0}, "mean_difference": 0.02, "mean_absolute_difference_as_percent_of_the_mean_size": 4.6, "mean_absolute_difference_in_changes_between_members_as_percent_of_their_mean_size": 9.5}, "RPBE against r²SCAN+rVV10": {"on_each_member's_sign": {"agree": 3, "disagree": 0}, "on_each_pair's_order": {"agree": 3, "disagree": 0}, "mean_difference": 0.16, "mean_absolute_difference_as_percent_of_the_mean_size": 18.3, "mean_absolute_difference_in_changes_between_members_as_percent_of_their_mean_size": 14.3}, "CCSD(T) on a cluster against r²SCAN+rVV10": {"on_each_member's_sign": {"agree": 2, "disagree": 0}, "on_each_pair's_order": {"agree": 1, "disagree": 0}, "mean_difference": 0.15, "mean_absolute_difference_as_percent_of_the_mean_size": 13.4, "mean_absolute_difference_in_changes_between_members_as_percent_of_their_mean_size": 27.3}}}, {"quantity": "the largest rise on the whole way from the reactants to the products, any desorption included, in eV", "methods_and_checks": [{"for": ["CH₃", "Cl"], "about": "A model of a step in thermal atomic layer etching. Materials and reagents are varied systematically, so this pair needn't be a known or workable etch. A star marks what is bound to the surface. Each gas is the one written molecule, though some would condense or form dimers, as those of Al and Ga do strongly. Plane-wave PAW DFT on slabs in the DFT code, with no zero-point terms. A learned potential proposed the structures, r²SCAN+rVV10 converged them, and any other method is a single point on those. This sort missed our check against the temperatures at which chlorosilanes begin to exchange Cl for F on fluoride powders, which tests only an order. Over 14 cases, the path's highest point over the free reagent in r²SCAN+rVV10 put 16 of 22 like pairs (73%) in the measured order, where the mark was 75% and chance gives 50%. No other reagent or sort of surface was tested. Si(CH₃)₄, which doesn't react, lay above SiCl₄ on 5 of the 5 fluorides that have both values, where the mark was 5 of 6. No single step's measured barrier was found. RPBE has no dispersion term, so can put a state that dispersion binds, as it does a large adsorbed molecule, far too high. The methods' agreement is therefore also counted without it. A value “on a cluster” is a hybrid's on the slab, corrected to the named method on a cluster that is cut from it, and so isn't independent of that hybrid's. A search with twice the effort and another seed led DFT to a highest saddle or a product over 0.1 eV lower in 8 of 28 repeated cases (by up to 1.19 eV), and to another sort of outcome in 3. On bare oxides alone, it found a lower one in 4 of 7. "}, {"for": ["NMe₂"], "about": "A model of a step in thermal atomic layer etching. Materials and reagents are varied systematically, so this pair needn't be a known or workable etch. A star marks what is bound to the surface. Each gas is the one written molecule, though some would condense or form dimers, as those of Al and Ga do strongly. Plane-wave PAW DFT on slabs in the DFT code, with no zero-point terms. A learned potential proposed the structures, r²SCAN+rVV10 converged them, and any other method is a single point on those. This sort missed our check against the temperatures at which chlorosilanes begin to exchange Cl for F on fluoride powders, which tests only an order. Over 14 cases, the path's highest point over the free reagent in r²SCAN+rVV10 put 16 of 22 like pairs (73%) in the measured order, where the mark was 75% and chance gives 50%. No other reagent or sort of surface was tested. Si(CH₃)₄, which doesn't react, lay above SiCl₄ on 5 of the 5 fluorides that have both values, where the mark was 5 of 6. No single step's measured barrier was found. RPBE has no dispersion term, so can put a state that dispersion binds, as it does a large adsorbed molecule, far too high. The methods' agreement is therefore also counted without it. A search with twice the effort and another seed led DFT to a highest saddle or a product over 0.1 eV lower in 8 of 28 repeated cases (by up to 1.19 eV), and to another sort of outcome in 3. On bare oxides alone, it found a lower one in 4 of 7. "}], "members": [{"member": "CH₃", "note": "F* + Ga(CH₃)₃ → CH₃* + GaF(CH₃)₂. Ga goes to a terminal F of the same Si atom.", "r²SCAN+rVV10": 1.01, "CCSD(T) on a cluster": 1.19, "HSE06-D3(BJ)": 1.05, "rev-vdW-DF2": 0.98, "RPBE": 1.48, "ωB97M-V": 1.06}, {"member": "Cl", "note": "F* + GaCl₃ → Cl* + GaFCl₂. Ga goes to a terminal F of the same Si atom. The Ga–F bond is already made at the path's start, and its forming may have a barrier. In r²SCAN+rVV10 this path's own products lie 0.2 eV above the saddle.", "r²SCAN+rVV10": 1.41, "CCSD(T) on a cluster": 1.39, "HSE06-D3(BJ)": 1.38, "rev-vdW-DF2": 1.2, "RPBE": 1.5, "ωB97M-V": 1.39}, {"member": "NMe₂", "note": "F* + Ga(NMe₂)₃ → NMe₂* + GaF(NMe₂)₂. NMe₂ is dimethylamide. Ga goes to a terminal F of the same Si atom. In r²SCAN+rVV10 this path's own products lie 0.3 eV above the saddle. In r²SCAN+rVV10 another proposed path, which wasn't followed, has a saddle 0.2 eV lower. Its own record lists a doubt.", "r²SCAN+rVV10": 0.69, "HSE06-D3(BJ)": 0.68, "rev-vdW-DF2": 0.54, "RPBE": 0.99, "ωB97M-V": 0.71}], "agreement": {"margin": 0.03, "all methods but CCSD(T) on a cluster and RPBE": {"on_each_member's_sign": {"agree": 3, "disagree": 0}, "on_each_pair's_order": {"agree": 3, "disagree": 0}}, "all methods": {"on_each_member's_sign": {"agree": 3, "disagree": 0}, "on_each_pair's_order": {"agree": 2, "disagree": 0, "too_close_to_tell": 1}}, "HSE06-D3(BJ) against r²SCAN+rVV10": {"on_each_member's_sign": {"agree": 3, "disagree": 0}, "on_each_pair's_order": {"agree": 3, "disagree": 0}, "mean_difference": 0.0, "mean_absolute_difference_as_percent_of_the_mean_size": 2.6, "mean_absolute_difference_in_changes_between_members_as_percent_of_their_mean_size": 9.7}, "rev-vdW-DF2 against r²SCAN+rVV10": {"on_each_member's_sign": {"agree": 3, "disagree": 0}, "on_each_pair's_order": {"agree": 3, "disagree": 0}, "mean_difference": -0.13, "mean_absolute_difference_as_percent_of_the_mean_size": 12.5, "mean_absolute_difference_in_changes_between_members_as_percent_of_their_mean_size": 25.0}, "ωB97M-V against r²SCAN+rVV10": {"on_each_member's_sign": {"agree": 3, "disagree": 0}, "on_each_pair's_order": {"agree": 3, "disagree": 0}, "mean_difference": 0.0167, "mean_absolute_difference_as_percent_of_the_mean_size": 2.9, "mean_absolute_difference_in_changes_between_members_as_percent_of_their_mean_size": 9.7}, "RPBE against r²SCAN+rVV10": {"on_each_member's_sign": {"agree": 3, "disagree": 0}, "on_each_pair's_order": {"agree": 2, "disagree": 0, "too_close_to_tell": 1}, "mean_difference": 0.287, "mean_absolute_difference_as_percent_of_the_mean_size": 27.7, "mean_absolute_difference_in_changes_between_members_as_percent_of_their_mean_size": 52.8}, "CCSD(T) on a cluster against r²SCAN+rVV10": {"on_each_member's_sign": {"agree": 2, "disagree": 0}, "on_each_pair's_order": {"agree": 1, "disagree": 0}, "mean_difference": 0.08, "mean_absolute_difference_as_percent_of_the_mean_size": 8.3, "mean_absolute_difference_in_changes_between_members_as_percent_of_their_mean_size": 50.0}}}, {"quantity": "the saddle's energy from the gas, in eV", "methods_and_checks": [{"for": ["CH₃", "Cl"], "about": "A model of a step in thermal atomic layer etching. Materials and reagents are varied systematically, so this pair needn't be a known or workable etch. A star marks what is bound to the surface. Each gas is the one written molecule, though some would condense or form dimers, as those of Al and Ga do strongly. Plane-wave PAW DFT on slabs in the DFT code, with no zero-point terms. A learned potential proposed the structures, r²SCAN+rVV10 converged them, and any other method is a single point on those. This sort missed our check against the temperatures at which chlorosilanes begin to exchange Cl for F on fluoride powders, which tests only an order. Over 14 cases, the path's highest point over the free reagent in r²SCAN+rVV10 put 16 of 22 like pairs (73%) in the measured order, where the mark was 75% and chance gives 50%. No other reagent or sort of surface was tested. Si(CH₃)₄, which doesn't react, lay above SiCl₄ on 5 of the 5 fluorides that have both values, where the mark was 5 of 6. No single step's measured barrier was found. RPBE has no dispersion term, so can put a state that dispersion binds, as it does a large adsorbed molecule, far too high. The methods' agreement is therefore also counted without it. A value “on a cluster” is a hybrid's on the slab, corrected to the named method on a cluster that is cut from it, and so isn't independent of that hybrid's. A search with twice the effort and another seed led DFT to a highest saddle or a product over 0.1 eV lower in 8 of 28 repeated cases (by up to 1.19 eV), and to another sort of outcome in 3. On bare oxides alone, it found a lower one in 4 of 7. "}, {"for": ["NMe₂"], "about": "A model of a step in thermal atomic layer etching. Materials and reagents are varied systematically, so this pair needn't be a known or workable etch. A star marks what is bound to the surface. Each gas is the one written molecule, though some would condense or form dimers, as those of Al and Ga do strongly. Plane-wave PAW DFT on slabs in the DFT code, with no zero-point terms. A learned potential proposed the structures, r²SCAN+rVV10 converged them, and any other method is a single point on those. This sort missed our check against the temperatures at which chlorosilanes begin to exchange Cl for F on fluoride powders, which tests only an order. Over 14 cases, the path's highest point over the free reagent in r²SCAN+rVV10 put 16 of 22 like pairs (73%) in the measured order, where the mark was 75% and chance gives 50%. No other reagent or sort of surface was tested. Si(CH₃)₄, which doesn't react, lay above SiCl₄ on 5 of the 5 fluorides that have both values, where the mark was 5 of 6. No single step's measured barrier was found. RPBE has no dispersion term, so can put a state that dispersion binds, as it does a large adsorbed molecule, far too high. The methods' agreement is therefore also counted without it. A search with twice the effort and another seed led DFT to a highest saddle or a product over 0.1 eV lower in 8 of 28 repeated cases (by up to 1.19 eV), and to another sort of outcome in 3. On bare oxides alone, it found a lower one in 4 of 7. "}], "members": [{"member": "CH₃", "note": "F* + Ga(CH₃)₃ → CH₃* + GaF(CH₃)₂. Ga goes to a terminal F of the same Si atom.", "r²SCAN+rVV10": 0.58, "CCSD(T) on a cluster": 0.78, "HSE06-D3(BJ)": 0.63, "rev-vdW-DF2": 0.66, "RPBE": 1.48, "ωB97M-V": 0.63}, {"member": "Cl", "note": "F* + GaCl₃ → Cl* + GaFCl₂. Ga goes to a terminal F of the same Si atom. The Ga–F bond is already made at the path's start, and its forming may have a barrier. In r²SCAN+rVV10 this path's own products lie 0.2 eV above the saddle.", "r²SCAN+rVV10": 0.71, "CCSD(T) on a cluster": 0.89, "HSE06-D3(BJ)": 0.72, "rev-vdW-DF2": 0.83, "RPBE": 1.5, "ωB97M-V": 0.74}, {"member": "NMe₂", "note": "F* + Ga(NMe₂)₃ → NMe₂* + GaF(NMe₂)₂. NMe₂ is dimethylamide. Ga goes to a terminal F of the same Si atom. In r²SCAN+rVV10 this path's own products lie 0.3 eV above the saddle. In r²SCAN+rVV10 another proposed path, which wasn't followed, has a saddle 0.2 eV lower. Its own record lists a doubt.", "r²SCAN+rVV10": -0.3, "HSE06-D3(BJ)": -0.27, "rev-vdW-DF2": -0.14, "RPBE": 0.99, "ωB97M-V": -0.36}], "agreement": {"margin": 0.03, "all methods but CCSD(T) on a cluster and RPBE": {"on_each_member's_sign": {"agree": 3, "disagree": 0}, "on_each_pair's_order": {"agree": 3, "disagree": 0}}, "all methods": {"on_each_member's_sign": {"agree": 2, "disagree": 1}, "on_each_pair's_order": {"agree": 2, "disagree": 0, "too_close_to_tell": 1}}, "HSE06-D3(BJ) against r²SCAN+rVV10": {"on_each_member's_sign": {"agree": 3, "disagree": 0}, "on_each_pair's_order": {"agree": 3, "disagree": 0}, "mean_difference": 0.03, "mean_absolute_difference_as_percent_of_the_mean_size": 5.7, "mean_absolute_difference_in_changes_between_members_as_percent_of_their_mean_size": 4.0}, "rev-vdW-DF2 against r²SCAN+rVV10": {"on_each_member's_sign": {"agree": 3, "disagree": 0}, "on_each_pair's_order": {"agree": 3, "disagree": 0}, "mean_difference": 0.12, "mean_absolute_difference_as_percent_of_the_mean_size": 22.6, "mean_absolute_difference_in_changes_between_members_as_percent_of_their_mean_size": 7.9}, "ωB97M-V against r²SCAN+rVV10": {"on_each_member's_sign": {"agree": 3, "disagree": 0}, "on_each_pair's_order": {"agree": 3, "disagree": 0}, "mean_difference": 0.00667, "mean_absolute_difference_as_percent_of_the_mean_size": 8.8, "mean_absolute_difference_in_changes_between_members_as_percent_of_their_mean_size": 10.9}, "RPBE against r²SCAN+rVV10": {"on_each_member's_sign": {"agree": 2, "disagree": 1}, "on_each_pair's_order": {"agree": 2, "disagree": 0, "too_close_to_tell": 1}, "mean_difference": 0.993, "mean_absolute_difference_as_percent_of_the_mean_size": 187.4, "mean_absolute_difference_in_changes_between_members_as_percent_of_their_mean_size": 49.5}, "CCSD(T) on a cluster against r²SCAN+rVV10": {"on_each_member's_sign": {"agree": 2, "disagree": 0}, "on_each_pair's_order": {"agree": 1, "disagree": 0}, "mean_difference": 0.19, "mean_absolute_difference_as_percent_of_the_mean_size": 29.5, "mean_absolute_difference_in_changes_between_members_as_percent_of_their_mean_size": 15.4}}}, {"quantity": "the adsorption energy, in eV", "methods_and_checks": [{"for": ["CH₃", "Cl"], "about": "A model of a step in thermal atomic layer etching. Materials and reagents are varied systematically, so this pair needn't be a known or workable etch. A star marks what is bound to the surface. Each gas is the one written molecule, though some would condense or form dimers, as those of Al and Ga do strongly. Plane-wave PAW DFT on slabs in the DFT code, with no zero-point terms. A learned potential proposed the structures, r²SCAN+rVV10 converged them, and any other method is a single point on those. This sort missed our check against the temperatures at which chlorosilanes begin to exchange Cl for F on fluoride powders, which tests only an order. Over 14 cases, the path's highest point over the free reagent in r²SCAN+rVV10 put 16 of 22 like pairs (73%) in the measured order, where the mark was 75% and chance gives 50%. No other reagent or sort of surface was tested. Si(CH₃)₄, which doesn't react, lay above SiCl₄ on 5 of the 5 fluorides that have both values, where the mark was 5 of 6. No single step's measured barrier was found. RPBE has no dispersion term, so can put a state that dispersion binds, as it does a large adsorbed molecule, far too high. The methods' agreement is therefore also counted without it. A value “on a cluster” is a hybrid's on the slab, corrected to the named method on a cluster that is cut from it, and so isn't independent of that hybrid's. A search with twice the effort and another seed led DFT to a highest saddle or a product over 0.1 eV lower in 8 of 28 repeated cases (by up to 1.19 eV), and to another sort of outcome in 3. On bare oxides alone, it found a lower one in 4 of 7. "}, {"for": ["NMe₂"], "about": "A model of a step in thermal atomic layer etching. Materials and reagents are varied systematically, so this pair needn't be a known or workable etch. A star marks what is bound to the surface. Each gas is the one written molecule, though some would condense or form dimers, as those of Al and Ga do strongly. Plane-wave PAW DFT on slabs in the DFT code, with no zero-point terms. A learned potential proposed the structures, r²SCAN+rVV10 converged them, and any other method is a single point on those. This sort missed our check against the temperatures at which chlorosilanes begin to exchange Cl for F on fluoride powders, which tests only an order. Over 14 cases, the path's highest point over the free reagent in r²SCAN+rVV10 put 16 of 22 like pairs (73%) in the measured order, where the mark was 75% and chance gives 50%. No other reagent or sort of surface was tested. Si(CH₃)₄, which doesn't react, lay above SiCl₄ on 5 of the 5 fluorides that have both values, where the mark was 5 of 6. No single step's measured barrier was found. RPBE has no dispersion term, so can put a state that dispersion binds, as it does a large adsorbed molecule, far too high. The methods' agreement is therefore also counted without it. A search with twice the effort and another seed led DFT to a highest saddle or a product over 0.1 eV lower in 8 of 28 repeated cases (by up to 1.19 eV), and to another sort of outcome in 3. On bare oxides alone, it found a lower one in 4 of 7. "}], "members": [{"member": "CH₃", "note": "F* + Ga(CH₃)₃ → CH₃* + GaF(CH₃)₂.", "r²SCAN+rVV10": -0.43, "CCSD(T) on a cluster": -0.4, "HSE06-D3(BJ)": -0.42, "rev-vdW-DF2": -0.32, "RPBE": 0.25, "ωB97M-V": -0.42}, {"member": "Cl", "note": "F* + GaCl₃ → Cl* + GaFCl₂. The gas is bound as an adduct, by its Ga to the surface's F.", "r²SCAN+rVV10": -0.52, "CCSD(T) on a cluster": -0.47, "HSE06-D3(BJ)": -0.53, "rev-vdW-DF2": -0.37, "RPBE": 0.18, "ωB97M-V": -0.52}, {"member": "NMe₂", "note": "F* + Ga(NMe₂)₃ → NMe₂* + GaF(NMe₂)₂. NMe₂ is dimethylamide. The gas is bound as an adduct, by its Ga to the surface's F. Its own record lists a doubt.", "r²SCAN+rVV10": -0.69, "HSE06-D3(BJ)": -0.61, "rev-vdW-DF2": -0.49, "RPBE": 0.93, "ωB97M-V": -0.72}], "agreement": {"margin": 0.03, "all methods but CCSD(T) on a cluster and RPBE": {"on_each_member's_sign": {"agree": 3, "disagree": 0}, "on_each_pair's_order": {"agree": 3, "disagree": 0}}, "all methods": {"on_each_member's_sign": {"agree": 0, "disagree": 3}, "on_each_pair's_order": {"agree": 1, "disagree": 2}}, "HSE06-D3(BJ) against r²SCAN+rVV10": {"on_each_member's_sign": {"agree": 3, "disagree": 0}, "on_each_pair's_order": {"agree": 3, "disagree": 0}, "mean_difference": 0.0267, "mean_absolute_difference_as_percent_of_the_mean_size": 6.1, "mean_absolute_difference_in_changes_between_members_as_percent_of_their_mean_size": 34.6}, "rev-vdW-DF2 against r²SCAN+rVV10": {"on_each_member's_sign": {"agree": 3, "disagree": 0}, "on_each_pair's_order": {"agree": 3, "disagree": 0}, "mean_difference": 0.153, "mean_absolute_difference_as_percent_of_the_mean_size": 28.0, "mean_absolute_difference_in_changes_between_members_as_percent_of_their_mean_size": 34.6}, "ωB97M-V against r²SCAN+rVV10": {"on_each_member's_sign": {"agree": 3, "disagree": 0}, "on_each_pair's_order": {"agree": 3, "disagree": 0}, "mean_difference": -0.00667, "mean_absolute_difference_as_percent_of_the_mean_size": 2.4, "mean_absolute_difference_in_changes_between_members_as_percent_of_their_mean_size": 15.4}, "RPBE against r²SCAN+rVV10": {"on_each_member's_sign": {"agree": 0, "disagree": 3}, "on_each_pair's_order": {"agree": 1, "disagree": 2}, "mean_difference": 1.0, "mean_absolute_difference_as_percent_of_the_mean_size": 182.9, "mean_absolute_difference_in_changes_between_members_as_percent_of_their_mean_size": 361.5}, "CCSD(T) on a cluster against r²SCAN+rVV10": {"on_each_member's_sign": {"agree": 2, "disagree": 0}, "on_each_pair's_order": {"agree": 1, "disagree": 0}, "mean_difference": 0.04, "mean_absolute_difference_as_percent_of_the_mean_size": 8.4, "mean_absolute_difference_in_changes_between_members_as_percent_of_their_mean_size": 22.2}}}, {"quantity": "the reaction energy, in eV", "methods_and_checks": [{"for": ["CH₃", "Cl"], "about": "A model of a step in thermal atomic layer etching. Materials and reagents are varied systematically, so this pair needn't be a known or workable etch. A star marks what is bound to the surface. Each gas is the one written molecule, though some would condense or form dimers, as those of Al and Ga do strongly. Plane-wave PAW DFT on slabs in the DFT code, with no zero-point terms. A learned potential proposed the structures, r²SCAN+rVV10 converged them, and any other method is a single point on those. This sort missed our check against the temperatures at which chlorosilanes begin to exchange Cl for F on fluoride powders, which tests only an order. Over 14 cases, the path's highest point over the free reagent in r²SCAN+rVV10 put 16 of 22 like pairs (73%) in the measured order, where the mark was 75% and chance gives 50%. No other reagent or sort of surface was tested. Si(CH₃)₄, which doesn't react, lay above SiCl₄ on 5 of the 5 fluorides that have both values, where the mark was 5 of 6. No single step's measured barrier was found. RPBE has no dispersion term, so can put a state that dispersion binds, as it does a large adsorbed molecule, far too high. The methods' agreement is therefore also counted without it. A value “on a cluster” is a hybrid's on the slab, corrected to the named method on a cluster that is cut from it, and so isn't independent of that hybrid's. A search with twice the effort and another seed led DFT to a highest saddle or a product over 0.1 eV lower in 8 of 28 repeated cases (by up to 1.19 eV), and to another sort of outcome in 3. On bare oxides alone, it found a lower one in 4 of 7. "}, {"for": ["NMe₂"], "about": "A model of a step in thermal atomic layer etching. Materials and reagents are varied systematically, so this pair needn't be a known or workable etch. A star marks what is bound to the surface. Each gas is the one written molecule, though some would condense or form dimers, as those of Al and Ga do strongly. Plane-wave PAW DFT on slabs in the DFT code, with no zero-point terms. A learned potential proposed the structures, r²SCAN+rVV10 converged them, and any other method is a single point on those. This sort missed our check against the temperatures at which chlorosilanes begin to exchange Cl for F on fluoride powders, which tests only an order. Over 14 cases, the path's highest point over the free reagent in r²SCAN+rVV10 put 16 of 22 like pairs (73%) in the measured order, where the mark was 75% and chance gives 50%. No other reagent or sort of surface was tested. Si(CH₃)₄, which doesn't react, lay above SiCl₄ on 5 of the 5 fluorides that have both values, where the mark was 5 of 6. No single step's measured barrier was found. RPBE has no dispersion term, so can put a state that dispersion binds, as it does a large adsorbed molecule, far too high. The methods' agreement is therefore also counted without it. A search with twice the effort and another seed led DFT to a highest saddle or a product over 0.1 eV lower in 8 of 28 repeated cases (by up to 1.19 eV), and to another sort of outcome in 3. On bare oxides alone, it found a lower one in 4 of 7. "}], "members": [{"member": "CH₃", "note": "F* + Ga(CH₃)₃ → CH₃* + GaF(CH₃)₂.", "r²SCAN+rVV10": 0.02, "CCSD(T) on a cluster": 0.1, "HSE06-D3(BJ)": -0.01, "rev-vdW-DF2": -0.07, "RPBE": -0.01, "ωB97M-V": 0.02}, {"member": "Cl", "note": "F* + GaCl₃ → Cl* + GaFCl₂.", "r²SCAN+rVV10": 0.89, "CCSD(T) on a cluster": 0.92, "HSE06-D3(BJ)": 0.84, "rev-vdW-DF2": 0.82, "RPBE": 0.85, "ωB97M-V": 0.87}, {"member": "NMe₂", "note": "F* + Ga(NMe₂)₃ → NMe₂* + GaF(NMe₂)₂. NMe₂ is dimethylamide. Its own record lists a doubt.", "r²SCAN+rVV10": -0.04, "HSE06-D3(BJ)": -0.11, "rev-vdW-DF2": -0.08, "RPBE": 0.09, "ωB97M-V": -0.1}], "agreement": {"margin": 0.03, "all methods but CCSD(T) on a cluster and RPBE": {"on_each_member's_sign": {"agree": 2, "disagree": 0, "too_close_to_tell": 1}, "on_each_pair's_order": {"agree": 2, "disagree": 0, "too_close_to_tell": 1}}, "all methods": {"on_each_member's_sign": {"agree": 1, "disagree": 2}, "on_each_pair's_order": {"agree": 2, "disagree": 1}}, "HSE06-D3(BJ) against r²SCAN+rVV10": {"on_each_member's_sign": {"agree": 2, "disagree": 0, "too_close_to_tell": 1}, "on_each_pair's_order": {"agree": 3, "disagree": 0}, "mean_difference": -0.05, "mean_absolute_difference_as_percent_of_the_mean_size": 15.8, "mean_absolute_difference_in_changes_between_members_as_percent_of_their_mean_size": 4.3}, "rev-vdW-DF2 against r²SCAN+rVV10": {"on_each_member's_sign": {"agree": 2, "disagree": 0, "too_close_to_tell": 1}, "on_each_pair's_order": {"agree": 2, "disagree": 0, "too_close_to_tell": 1}, "mean_difference": -0.0667, "mean_absolute_difference_as_percent_of_the_mean_size": 21.1, "mean_absolute_difference_in_changes_between_members_as_percent_of_their_mean_size": 5.4}, "ωB97M-V against r²SCAN+rVV10": {"on_each_member's_sign": {"agree": 2, "disagree": 0, "too_close_to_tell": 1}, "on_each_pair's_order": {"agree": 3, "disagree": 0}, "mean_difference": -0.0267, "mean_absolute_difference_as_percent_of_the_mean_size": 8.4, "mean_absolute_difference_in_changes_between_members_as_percent_of_their_mean_size": 6.5}, "RPBE against r²SCAN+rVV10": {"on_each_member's_sign": {"agree": 1, "disagree": 1, "too_close_to_tell": 1}, "on_each_pair's_order": {"agree": 2, "disagree": 1}, "mean_difference": 0.02, "mean_absolute_difference_as_percent_of_the_mean_size": 21.1, "mean_absolute_difference_in_changes_between_members_as_percent_of_their_mean_size": 18.3}, "CCSD(T) on a cluster against r²SCAN+rVV10": {"on_each_member's_sign": {"agree": 1, "disagree": 0, "too_close_to_tell": 1}, "on_each_pair's_order": {"agree": 1, "disagree": 0}, "mean_difference": 0.055, "mean_absolute_difference_as_percent_of_the_mean_size": 12.1, "mean_absolute_difference_in_changes_between_members_as_percent_of_their_mean_size": 5.7}}}]}